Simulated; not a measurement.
{"formula": "C16H12CuN4O4", "space_group": "C2/c", "property": "band gap", "method": {"name": "HSE06, without phonons or spin–orbit coupling", "program": "dft", "known_error": "In our tests on nine magnetic oxides of copper, HSE06's gap was always wider than the measured one, by 1.4 eV on average."}, "notes": ["The least direct gap is taken within one spin.", "Excitations within a partly filled d shell can absorb light far below this gap.", "Coordinates of k are in the reciprocal axes of the conventional cell.", "The remaining notes are on the crystal's structure and ground state.", "r²SCAN binds monovalent Cu in oxides too weakly against divalent Cu and the metal, by about 0.1 eV for each Cu atom in our test against measurement. So it makes Cu₂O unstable against CuO and Cu, though the real one is stable.", "r²SCAN+rVV10 can choose the wrong magnetic order, or give one to a crystal that really has none."], "caution": "The crystal's structure or ground state is in some doubt; see the notes after the results.", "values": {"band_gap_eV": 3.5, "gap_type": "between opposite spins", "valence_top_at": "Γ", "conduction_bottom_at": "zone-boundary point k = (1, 0, 0)", "least_direct_gap_eV": 3.54, "least_direct_gap_at": "zone-boundary point k = (0.5, 0.5, 0)", "sizes_of_the_largest_moments_within_atomic_spheres_μB": {"Cu": 0.75}}, "structure": {"cell": {"a": 15.781, "b": 11.217, "c": 8.209, "beta": 94.31}, "sites": [["Cu", "4e", 0, 0.166, 0.25], ["C", "8f", 0.0406, 0.0247, 0.9629], ["C", "8f", 0.0574, 0.3595, 0.473], ["C", "8f", 0.1133, 0.4401, 0.5537], ["C", "8f", 0.1612, 0.2931, 0.3184], ["C", "8f", 0.1971, 0.4488, 0.5134], ["C", "8f", 0.2004, 0.1491, 0.684], ["C", "8f", 0.2229, 0.3732, 0.392], ["C", "8f", 0.2177, 0.2382, 0.7953], ["O", "8f", 0.0718, 0.0366, 0.3536], ["O", "8f", 0.0697, 0.1215, 0.0173], ["N", "8f", 0.0801, 0.2865, 0.3545], ["N", "8f", 0.1988, 0.2264, 0.2063], ["H", "8f", 0.0077, 0.3512, -0.0049], ["H", "8f", 0.0904, 0.4944, 0.6503], ["H", "8f", 0.1405, 0.1039, 0.663], ["H", "8f", 0.167, 0.1671, 0.1297], ["H", "8f", 0.1763, 0.2805, 0.8765], ["H", "8f", 0.2415, 0.5098, 0.5774]], "relaxed_in": "r²SCAN+rVV10", "starting_structure": "a measured one from the Crystallography Open Database"}, "ground_state": {"method": "r²SCAN+rVV10", "program": "dft", "energy_above_hull_meV_per_atom": 217, "band_gap_eV": 1.21, "magnetic_order": "ferromagnetic", "kind_of_order_is_decided_in_this_method": false}, "notes_on_the_results": {"notes": ["The valence top is in the majority spin, and the conduction bottom in the other.", "The remaining notes are on the crystal's structure and ground state.", "Its volume ends 6% smaller than in the measured structure from which it began. The calculation leaves out thermal and zero-point expansion.", "The magnetic order is undecided, since the lowest states are too close to rank with confidence."]}, "run_times": {"this_property": ["HSE06 single point with band energies (74 atoms, 12 k-points, bands at 3 k-points, spin-polarised): 58 s on 32 vCPUs (AMD EPYC)."]}}